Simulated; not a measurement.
{"formula": "Ti5S8", "space_group": "Cm", "property": "electric field gradients and quadrupole couplings", "method": {"name": "r²SCAN+rVV10", "program": "dft", "known_error": "In our tests on 74 crystals, none a known magnet or with a U, 83 quadrupole couplings lay typically 10% from the measured ones, but small ones can be far off, and in four salts with nearly degenerate d orbitals Fe's Mössbauer splittings were mostly 1.6 to 3 times too large."}, "notes": ["The gradients are for atoms at rest. Vzz is the tensor's principal value of largest size. A coupling is the size of eQVzz/h, for the isotope's tabulated quadrupole moment Q (Stone, IAEA, INDC(NDS)-0833, 2021). A site's number counts its element's sites in the structure's order.", "The gradients are those of the magnetic state, whose order, uneven filling of the orbitals or slight distortion can give a site a gradient or an asymmetry that the structure's symmetry forbids. Where it makes a site's atoms differ, the largest is given. An NQR line leaves out the hyperfine field of that order, which would split it.", "The remaining notes are on the crystal's structure and ground state.", "Without a U, r²SCAN+rVV10 can turn an insulating sulfide or selenide with moments into a metal, as r²SCAN did GaV₄S₈ in our tests, though most such metals had no gap in HSE06 either."], "caution": "The crystal's structure or ground state is in some doubt; see the notes after the results.", "values": {"sites": {"Ti1": {"Vzz_1e21_V_per_m2": -1.76, "asymmetry": 0.0, "Vzz_axis": "at 36° to its shortest bond (to S)", "isotope": "49Ti", "quadrupole_coupling_size_MHz": 10.5, "highest_NQR_line_MHz": 2.25}, "Ti2": {"Vzz_1e21_V_per_m2": 1.29, "asymmetry": 0.66, "Vzz_axis": "along b", "isotope": "49Ti", "quadrupole_coupling_size_MHz": 7.68, "highest_NQR_line_MHz": 1.57}, "Ti3": {"Vzz_1e21_V_per_m2": -3.14, "asymmetry": 0.31, "Vzz_axis": "at 63° to its shortest bond (to S)", "isotope": "49Ti", "quadrupole_coupling_size_MHz": 18.7, "highest_NQR_line_MHz": 3.98}, "Ti4": {"Vzz_1e21_V_per_m2": -0.93, "asymmetry": 0.79, "Vzz_axis": "at 54° to its shortest bond (to S)", "isotope": "49Ti", "quadrupole_coupling_size_MHz": 5.53, "highest_NQR_line_MHz": 1.11}, "Ti5": {"Vzz_1e21_V_per_m2": -1.85, "asymmetry": 0.63, "Vzz_axis": "along a", "isotope": "49Ti", "quadrupole_coupling_size_MHz": 11.1, "highest_NQR_line_MHz": 2.27}, "S1": {"Vzz_1e21_V_per_m2": -0.45, "asymmetry": 0.63, "isotope": "33S", "quadrupole_coupling_size_MHz": 0.757, "highest_NQR_line_MHz": 0.403}, "S2": {"Vzz_1e21_V_per_m2": 1.54, "asymmetry": 0.06, "isotope": "33S", "quadrupole_coupling_size_MHz": 2.58, "highest_NQR_line_MHz": 1.29}, "S3": {"Vzz_1e21_V_per_m2": -0.8, "asymmetry": 0.5, "isotope": "33S", "quadrupole_coupling_size_MHz": 1.34, "highest_NQR_line_MHz": 0.699}, "S4": {"Vzz_1e21_V_per_m2": -1.94, "asymmetry": 0.18, "isotope": "33S", "quadrupole_coupling_size_MHz": 3.25, "highest_NQR_line_MHz": 1.63}, "S5": {"Vzz_1e21_V_per_m2": -0.62, "asymmetry": 0.44, "isotope": "33S", "quadrupole_coupling_size_MHz": 1.04, "highest_NQR_line_MHz": 0.535}, "S6": {"Vzz_1e21_V_per_m2": -2.39, "asymmetry": 0.02, "isotope": "33S", "quadrupole_coupling_size_MHz": 4.02, "highest_NQR_line_MHz": 2.01}, "S7": {"Vzz_1e21_V_per_m2": -0.92, "asymmetry": 0.05, "isotope": "33S", "quadrupole_coupling_size_MHz": 1.55, "highest_NQR_line_MHz": 0.773}, "S8": {"Vzz_1e21_V_per_m2": -1.01, "asymmetry": 0.1, "isotope": "33S", "quadrupole_coupling_size_MHz": 1.7, "highest_NQR_line_MHz": 0.849}}}, "structure": {"cell": {"a": 23.906, "b": 3.416, "c": 5.927, "beta": 103.83}, "sites": [["Ti", "2a", 0, 0, 0], ["Ti", "2a", 0.1201, 0, 0.4598], ["Ti", "2a", 0.2535, 0, 0.5898], ["Ti", "2a", 0.5038, 0, 0.5039], ["Ti", "2a", 0.7525, 0, 0.1034], ["S", "2a", 0.0654, 0, 0.7435], ["S", "2a", 0.1888, 0, 0.2016], ["S", "2a", 0.3107, 0, 0.9859], ["S", "2a", 0.4411, 0, 0.7774], ["S", "2a", 0.5653, 0, 0.2224], ["S", "2a", 0.6876, 0, 0.6989], ["S", "2a", 0.8136, 0, 0.4874], ["S", "2a", 0.943, 0, 0.2826]], "relaxed_in": "r²SCAN+rVV10", "starting_structure": "a calculated one from the Alexandria database"}, "ground_state": {"method": "r²SCAN+rVV10", "program": "dft", "energy_above_hull_meV_per_atom": 41, "magnetic_order": "antiferromagnetic"}, "notes_on_the_results": {"notes": ["At S1, S2, S3, S4, S5, S6, S7 and S8, a coarser mesh of k-points may change the gradient by up to a quarter, or by 0.04 × 10²¹ V/m² where it is small.", "The remaining notes are on the crystal's structure and ground state.", "Another structure of this formula, one from the Materials Project in space group C2/m, lies 38 meV per atom below the crystal.", "Only some starts reach its moments, and DFT often gives such a metal moments that the real one lacks, so this one's may not be real."]}, "run_times": {"this_property": ["r²SCAN+rVV10 single point with electric field gradients, 2 runs (26 atoms, spin-polarised): 3.0 min (120 k-points) and 4.3 min (240 k-points) on 16 vCPUs (AMD EPYC)."]}}